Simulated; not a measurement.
{"material": "amorphous SiO₂/largely crystalline HfO₂ with an oxide layer of 75% La and 25% Zr", "family": "dipole layers between amorphous silica and largely crystalline hafnia", "design": {"dopant": "La", "codopant": "Zr", "share": 25}, "added_cations_1e14_per_cm2": {"La": 5.44, "Zr": 1.81}, "method": "Learned potentials made this structure. NEP89 quenched the two films, and PET-MAD relaxed them, and then, with every mass set to 25 u, melted the middle of the stack at 5000 K, held it at 3200 K for 4.5 ps, cooled it to 1400 K in 9 ps and then to 100 K, and relaxed it. r²SCAN at 500 eV (PAW, Γ point, dipole correction) then relaxed it for up to 12 steps, towards 0.12 eV/Å. Atoms tagged 0 stayed where the potentials put them, and those tagged 2 moved as one body. The undoped stacks' and crystalline oxides' values were calculated beforehand in the DFT code, with the same PAW files. A threshold shift is the vacuum step of a blank, which is the same stack with a layer of HfO₂, less this stack's.", "check_against_measurements": "This method missed its check: for six elements, differences between mean shifts were 0.32 V off, where 0.25 was allowed and predicting no change gives 0.44. That supports a large change's direction, and not its size. The other quantities are unchecked. No measured shift was compared for Zr.", "limits": "There is no silicon channel, gate metal or fixed charge, and the layer was put at the interface by hand. The potentials have no explicit long-range electrostatics. PET-MAD's energies favour large dipoles more than r²SCAN's do, so it probably exaggerates differences between layers. The slab's free faces can set its gap. The melt's height is fixed by an assumed volume for each oxide, which the added thickness mostly repeats.", "note": "This is one small glass. Its step scatters from glass to glass by 0.6 to 1.2 V, depending on the layer, so only the mean of many is a prediction. A state's shares are as the DFT code divides it among the atoms, and another division would give other shares.", "zero_of_the_shifts": "The blank only adds HfO₂ to HfO₂, which should shift nothing, yet its vacuum step lies 0.26 ± 0.05 V from that of the stack with no layer, for an unknown cause. So the zero of these shifts is unsure by about that much, and those from the blank were mostly more negative than the measured ones.", "threshold_shift_of_all_cells_V": {"mean": -0.582, "standard_error": 0.071, "cells": 128, "mean_from_the_stack_with_no_layer": -0.317}, "r2SCAN": {"vacuum_step_hafnia_less_silica_eV": -1.513, "slab_gap_eV": 4.114, "highest_filled_state_shares": {"Si": 0.01, "O": 0.95, "Hf": 0.01, "Zr": 0.0, "La": 0.02}, "lowest_empty_state_shares": {"Si": 0.0, "O": 0.4, "Hf": 0.6, "Zr": 0.0, "La": 0.0}, "threshold_shift_V": -0.509, "largest_force_left_eV_per_angstrom": 0.066, "dopants": {"La": {"effective_coordination_number": 4.97, "oxygen_bond_angstrom": 2.396, "share_of_its_oxygens_on_Si": 0.5, "share_of_its_oxygens_on_Hf": 0.61}, "Zr": {"effective_coordination_number": 5.1, "oxygen_bond_angstrom": 2.049, "share_of_its_oxygens_on_Si": 0.27, "share_of_its_oxygens_on_Hf": 0.55}}, "Si_O_Si_bridges": 38, "oxygens_on_one_Si": 19, "O_O_bonds": 0}, "structure_from_the_learned_potentials": {"cell_angstrom": [10.5, 10.5, 30.0], "elements": "Si O Si O Si O Si Si O O O Si O Si O O O Si O O O O Si O Si O O O O Si O O O O O O Si Si Si Si Si O O O O O Si O O O O O O O O O Si O O O Si Si O O O Si O Si O O Si Si O O Hf Hf O O Hf O Hf O O O O Hf Hf O Hf O Hf O O Hf O O O O O Hf O Hf O O O O Hf O O O O Hf O O Hf O O Hf Hf O O Hf O Hf Hf O Hf O O O Hf O O O Hf O O O O O O Hf Hf O Zr O O La O O La O O O La O La O La La O O Zr O O", "tags": "010100001111110111111101100110010010111010000111100000100001010011010010121221122121122112221112211121211111221211112211122212121221221222121222111111111111111111111", "positions_angstrom": [[3.743, 9.258, 7.55], [5.431, 5.529, 13.191], [0.996, 9.025, 6.708], [5.419, 3.885, 11.05], [5.669, 6.847, 7.716], [3.729, 0.395, 7.764], [1.188, 6.043, 6.389], [9.689, 3.949, 6.158], [6.147, 8.958, 16.825], [6.358, 1.47, 12.186], [4.175, 2.764, 18.822], [8.695, 1.216, 9.639], [1.374, 7.827, 10.68], [1.563, 3.976, 10.93], [6.398, 7.084, 9.141], [7.491, 9.141, 12.788], [3.736, 1.768, 11.234], [1.541, 1.206, 16.032], [0.337, 4.781, 10.242], [8.862, 10.469, 10.635], [7.405, 3.746, 12.807], [4.417, 2.874, 13.515], [3.985, 4.706, 6.51], [8.849, 1.576, 13.258], [4.798, 1.559, 12.736], [5.349, 4.508, 5.585], [6.988, 3.467, 7.418], [8.501, 2.436, 10.734], [1.211, 2.41, 10.804], [10.188, 5.199, 8.823], [9.614, 4.097, 7.785], [1.544, 0.834, 12.776], [8.946, 6.193, 9.108], [3.477, 3.138, 6.749], [4.409, 7.505, 14.666], [4.702, 2.614, 8.831], [6.336, 4.762, 12.095], [8.654, 9.227, 11.682], [4.252, 3.146, 10.268], [4.295, 1.884, 7.446], [7.812, 2.264, 12.227], [2.595, 9.152, 6.401], [4.532, 5.652, 7.761], [8.241, 4.316, 5.452], [0.747, 9.041, 8.319], [2.969, 4.107, 10.119], [5.464, 6.254, 14.694], [8.393, 8.047, 10.634], [6.933, 6.885, 14.895], [8.18, 1.117, 6.414], [0.695, 7.567, 6.042], [9.844, 1.242, 8.424], [0.072, 10.287, 6.22], [0.232, 5.026, 5.572], [1.926, 10.418, 10.28], [2.716, 5.594, 5.985], [6.854, 4.629, 6.267], [5.634, 1.477, 6.634], [7.288, 1.22, 8.825], [7.193, 5.754, 11.173], [9.772, 1.103, 6.772], [8.329, 6.562, 17.493], [5.046, 8.304, 7.213], [3.22, 8.6, 8.943], [4.941, 5.144, 15.8], [7.724, 6.744, 10.023], [6.85, 6.189, 6.777], [1.764, 8.933, 9.603], [0.929, 5.877, 8.0], [10.278, 2.436, 5.974], [2.047, 1.118, 11.317], [7.044, 1.832, 7.329], [9.758, 9.892, 19.023], [3.036, 3.094, 22.535], [5.67, 1.366, 19.219], [1.788, 6.586, 24.121], [5.891, 4.84, 24.545], [1.479, 4.783, 16.688], [3.107, 10.106, 20.442], [0.641, 4.837, 24.548], [1.788, 3.088, 24.121], [4.304, 1.334, 20.909], [8.286, 3.088, 22.536], [7.041, 10.309, 18.766], [8.685, 8.023, 16.966], [9.7, 8.336, 23.017], [7.038, 3.088, 24.122], [6.819, 4.836, 20.321], [2.93, 2.915, 20.367], [0.644, 8.337, 24.542], [4.45, 8.34, 23.017], [5.565, 10.09, 22.732], [1.839, 8.593, 20.139], [8.002, 6.445, 20.512], [1.365, 3.382, 19.247], [0.643, 1.339, 24.544], [8.285, 6.591, 22.535], [9.476, 1.4, 20.757], [6.818, 2.876, 18.447], [5.675, 8.478, 18.656], [3.084, 4.842, 24.493], [0.407, 4.882, 18.256], [0.314, 6.585, 22.732], [9.164, 1.195, 17.465], [4.261, 8.366, 20.939], [1.777, 1.112, 20.318], [8.26, 10.06, 20.424], [1.415, 0.849, 17.603], [0.316, 3.089, 22.731], [3.034, 10.088, 22.534], [9.458, 3.371, 18.666], [9.701, 4.836, 23.018], [3.794, 4.85, 20.666], [7.078, 0.879, 15.852], [8.123, 10.061, 16.918], [0.927, 7.8, 17.344], [8.335, 1.342, 24.493], [1.787, 10.087, 24.118], [0.221, 8.091, 19.113], [1.32, 6.171, 19.554], [1.495, 10.27, 15.209], [9.701, 1.339, 23.018], [5.892, 1.338, 24.547], [7.036, 6.589, 24.12], [8.102, 3.218, 20.293], [3.085, 8.338, 24.492], [3.06, 6.756, 20.354], [3.084, 1.34, 24.486], [9.446, 8.236, 20.921], [8.332, 4.84, 24.49], [4.45, 4.84, 23.018], [6.982, 1.442, 20.692], [8.336, 8.339, 24.493], [8.284, 10.09, 22.536], [10.373, 0.35, 13.884], [5.564, 3.089, 22.733], [3.035, 6.589, 22.535], [5.893, 8.341, 24.544], [9.321, 4.838, 20.954], [0.312, 10.088, 22.732], [9.598, 6.316, 12.61], [4.452, 1.338, 23.016], [7.038, 10.089, 24.122], [5.564, 6.591, 22.73], [0.888, 6.649, 12.252], [6.88, 6.546, 18.223], [9.189, 9.78, 15.16], [2.409, 8.215, 15.771], [7.002, 8.274, 20.241], [10.025, 9.196, 12.597], [2.883, 4.032, 14.79], [4.416, 10.132, 18.879], [8.89, 5.328, 16.632], [0.202, 1.928, 15.326], [9.142, 7.457, 14.514], [2.835, 2.097, 15.769], [5.988, 9.49, 14.429], [4.208, 6.994, 18.678], [8.405, 2.765, 16.168], [5.233, 4.772, 18.251], [9.324, 6.452, 18.861], [1.734, 4.692, 12.372], [0.131, 1.55, 18.964], [4.404, 0.14, 13.313], [1.217, 7.219, 14.113]]}, "structure_after_r2SCAN": {"cell_angstrom": [10.5, 10.5, 30.0], "elements": "Si O Si O Si O Si Si O O O Si O Si O O O Si O O O O Si O Si O O O O Si O O O O O O Si Si Si Si Si O O O O O Si O O O O O O O O O Si O O O Si Si O O O Si O Si O O Si Si O O Hf Hf O O Hf O Hf O O O O Hf Hf O Hf O Hf O O Hf O O O O O Hf O Hf O O O O Hf O O O O Hf O O Hf O O Hf Hf O O Hf O Hf Hf O Hf O O O Hf O O O Hf O O O O O O Hf Hf O Zr O O La O O La O O O La O La O La La O O Zr O O", "tags": "010100001111110111111101100110010010111010000111100000100001010011010010121221122121122112221112211121211111221211112211122212121221221222121222111111111111111111111", "positions_angstrom": [[3.743, 9.258, 7.55], [5.389, 5.563, 13.107], [0.996, 9.025, 6.708], [5.479, 3.95, 10.956], [5.669, 6.847, 7.716], [3.729, 0.395, 7.764], [1.188, 6.043, 6.389], [9.689, 3.949, 6.158], [6.202, 8.981, 16.683], [6.427, 1.493, 12.111], [4.245, 2.784, 18.642], [8.699, 1.269, 9.627], [1.376, 7.76, 10.63], [1.587, 3.924, 10.856], [6.398, 7.084, 9.141], [7.578, 9.082, 12.73], [3.778, 1.818, 11.19], [1.621, 1.166, 15.909], [0.355, 4.766, 10.23], [8.87, 10.564, 10.661], [7.412, 3.803, 12.762], [4.541, 2.912, 13.432], [3.985, 4.706, 6.51], [8.902, 1.69, 13.224], [4.864, 1.588, 12.656], [5.349, 4.508, 5.585], [6.988, 3.467, 7.418], [8.534, 2.524, 10.683], [1.285, 2.368, 10.593], [10.188, 5.199, 8.823], [9.614, 4.097, 7.785], [1.582, 0.992, 12.72], [8.946, 6.193, 9.108], [3.477, 3.138, 6.749], [4.468, 7.572, 14.557], [4.702, 2.614, 8.831], [6.347, 4.818, 12.046], [8.715, 9.253, 11.611], [4.276, 3.205, 10.24], [4.295, 1.884, 7.446], [7.851, 2.335, 12.179], [2.595, 9.152, 6.401], [4.532, 5.652, 7.761], [8.241, 4.316, 5.452], [0.747, 9.041, 8.319], [3.001, 4.175, 10.092], [5.485, 6.293, 14.597], [8.431, 8.142, 10.495], [6.971, 6.873, 14.783], [8.18, 1.117, 6.414], [0.695, 7.567, 6.042], [9.844, 1.242, 8.424], [0.072, 10.287, 6.22], [0.232, 5.026, 5.572], [1.966, 10.361, 10.317], [2.716, 5.594, 5.985], [6.854, 4.629, 6.267], [5.634, 1.477, 6.634], [7.288, 1.22, 8.825], [7.22, 5.861, 11.201], [9.772, 1.103, 6.772], [8.394, 6.597, 17.333], [5.046, 8.304, 7.213], [3.22, 8.6, 8.943], [4.941, 5.204, 15.704], [7.742, 6.794, 10.008], [6.85, 6.189, 6.777], [1.766, 8.905, 9.601], [0.929, 5.877, 8.0], [10.278, 2.436, 5.974], [2.108, 1.133, 11.251], [7.044, 1.832, 7.329], [9.847, 9.927, 18.88], [3.116, 3.127, 22.352], [5.753, 1.396, 19.033], [1.867, 6.619, 23.938], [5.97, 4.874, 24.362], [1.561, 4.782, 16.556], [3.186, 10.149, 20.255], [0.72, 4.87, 24.365], [1.868, 3.121, 23.938], [4.397, 1.365, 20.728], [8.365, 3.121, 22.352], [7.114, 10.326, 18.616], [8.734, 8.076, 16.85], [9.779, 8.369, 22.834], [7.117, 3.122, 23.939], [6.893, 4.859, 20.171], [3.012, 2.946, 20.184], [0.723, 8.37, 24.359], [4.53, 8.373, 22.834], [5.644, 10.123, 22.549], [1.942, 8.635, 19.895], [8.075, 6.468, 20.334], [1.442, 3.413, 19.086], [0.722, 1.372, 24.361], [8.364, 6.624, 22.352], [9.561, 1.442, 20.585], [6.906, 2.921, 18.287], [5.748, 8.502, 18.512], [3.163, 4.875, 24.31], [0.489, 4.921, 18.119], [0.393, 6.618, 22.549], [9.243, 1.223, 17.321], [4.346, 8.408, 20.756], [1.862, 1.154, 20.158], [8.342, 10.084, 20.248], [1.494, 0.808, 17.478], [0.395, 3.122, 22.548], [3.114, 10.121, 22.351], [9.541, 3.413, 18.479], [9.78, 4.87, 22.835], [3.872, 4.886, 20.464], [7.11, 0.932, 15.74], [8.184, 10.119, 16.768], [0.937, 7.717, 17.177], [8.414, 1.375, 24.31], [1.866, 10.12, 23.936], [0.284, 8.116, 18.95], [1.381, 6.205, 19.428], [1.502, 10.24, 15.075], [9.78, 1.372, 22.834], [5.972, 1.372, 24.364], [7.116, 6.622, 23.937], [8.181, 3.248, 20.108], [3.164, 8.372, 24.309], [3.134, 6.796, 20.172], [3.164, 1.373, 24.304], [9.535, 8.248, 20.742], [8.411, 4.873, 24.307], [4.53, 4.873, 22.835], [7.063, 1.476, 20.513], [8.415, 8.372, 24.31], [8.364, 10.123, 22.353], [10.409, 0.398, 13.771], [5.643, 3.122, 22.55], [3.114, 6.622, 22.352], [5.972, 8.374, 24.361], [9.406, 4.868, 20.77], [0.391, 10.121, 22.548], [9.627, 6.345, 12.483], [4.532, 1.372, 22.833], [7.118, 10.122, 23.939], [5.643, 6.624, 22.547], [0.938, 6.538, 12.165], [6.96, 6.578, 18.094], [9.206, 9.831, 15.019], [2.449, 8.168, 15.641], [7.087, 8.308, 20.096], [10.1, 9.259, 12.497], [2.906, 3.964, 14.699], [4.495, 10.168, 18.701], [8.921, 5.382, 16.427], [0.314, 1.954, 15.227], [9.178, 7.49, 14.39], [2.951, 2.001, 15.651], [6.032, 9.524, 14.319], [4.269, 7.027, 18.5], [8.484, 2.822, 16.011], [5.306, 4.802, 18.123], [9.394, 6.458, 18.686], [1.724, 4.549, 12.343], [0.215, 1.583, 18.805], [4.439, 0.171, 13.204], [1.262, 7.131, 14.007]]}, "run_times": ["melt and quench of 2 cells with the learned potential PET-MAD, 64 runs (165 atoms): 2,070 to 5,464 s each on 4 vCPUs (AMD EPYC, Intel Xeon).", "r²SCAN relaxation, 128 runs (165 atoms): 116 to 907 s each on 16 vCPUs (AMD EPYC, Intel Xeon).", "HSE06 single point, 4 runs (165 atoms): 551 to 879 s each on 16 vCPUs (AMD EPYC, Intel Xeon)."]}